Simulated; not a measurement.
{"formula": "Er5Pt4", "space_group": "Pnma", "property": "electric field gradients and quadrupole couplings", "method": {"name": "r²SCAN", "program": "our DFT code", "known_error": "These runs use's own PAW data, which differ from the ground state's."}, "notes": ["The gradients are for atoms at rest. Vzz is the tensor's principal value of largest size. A site's number counts its element's sites in the structure's order.", "Spin–orbit coupling is left out, which can move the gradients at and beside Pt. In our tests it moved some heavy elements' by next to nothing, and Bi's in Bi₂Se₃ by over half.", "In our tests on five metals of lanthanides with 4f in the core, each relaxed in both codes, our DFT code's and VASP's gradients at atoms other than the lanthanide and Pt differed by up to a quarter, and small ones and their asymmetries by more.", "The remaining notes are on the crystal's structure and ground state.", "Er is calculated as trivalent, with its 4f electrons held in the core, so their moment and levels are left out. Its PAW file is pslibrary's, regenerated with an added f projector that was set by agreement with VASP.", "The ground state's values with spin–orbit coupling are our DFT code's without it, plus the changes that VASP finds in r²SCAN, since our DFT code can't add it with our PAW files that hold 4f electrons in the core."], "caution": "Some of these results are doubtful; see the notes after them.", "structure": {"cell": {"a": 7.397, "b": 14.379, "c": 7.48}, "sites": [["Er", "4c", 0.184, 0.25, 0.0106], ["Er", "8d", 0.0002, 0.0928, 0.3196], ["Er", "8d", 0.1548, 0.6224, 0.1661], ["Pt", "4c", 0.049, 0.25, 0.6131], ["Pt", "4c", 0.3191, 0.25, 0.357], ["Pt", "8d", 0.1859, 0.0411, 0.966]], "relaxed_in": "r²SCAN", "starting_structure": "a calculated one from the Materials Project"}, "values": {"sites": {"Er1": {"Vzz_1e21_V_per_m2": null}, "Er2": {"Vzz_1e21_V_per_m2": null}, "Er3": {"Vzz_1e21_V_per_m2": null}, "Pt1": {"Vzz_1e21_V_per_m2": -26.2, "asymmetry": 0.23, "Vzz_axis": "towards a neighbouring Pt"}, "Pt2": {"Vzz_1e21_V_per_m2": -23.1, "asymmetry": 0.28, "Vzz_axis": "towards a neighbouring Pt"}, "Pt3": {"Vzz_1e21_V_per_m2": 19.3, "asymmetry": 0.54, "Vzz_axis": "at 32° to its shortest bond (to Er)"}}}, "ground_state": {"method": "r²SCAN", "program": "our DFT code", "energy_above_hull_meV_per_atom": null, "magnetic_order_without_4f_moments": "none"}, "notes_on_the_results": {"notes": ["In 10²¹ V/m², Vzz comes out as −5.05 (asymmetry 0.19) at Er1, −6.55 (asymmetry 0.21) at Er2 and −5.62 (asymmetry 0.83) at Er3. That isn't given as a value, since the 4f electrons are frozen as a round shell, which leaves out their own gradient.", "By Löwdin's projections in our DFT code, Pt1's d orbitals hold 9.02 electrons, and dxy + dx²−y² − (dxz + dyz)/2 − dz² is +0.03, with z along the axis of Vzz; Pt2's d orbitals hold 9.04 electrons, and dxy + dx²−y² − (dxz + dyz)/2 − dz² is 0.00, with z along the axis of Vzz; Pt3's d orbitals hold 9.02 electrons, and dxy + dx²−y² − (dxz + dyz)/2 − dz² is +0.01, with z along the axis of Vzz. These counts move charge from anions to cations, so they compare only between sites with like neighbours, and to about 0.03 electron. A positive imbalance makes Vzz more positive, but uneven p orbitals, which aren't counted, often outweigh it.", "The gradient at Pt1, Pt2 and Pt3 is what is left of large parts that cancel.", "We haven't compared a gradient at Pt1, Pt2 and Pt3 with measurement, so the known error doesn't cover it.", "Where the asymmetry is near 1, Vzz's sign and axis say little.", "The remaining notes are on the crystal's structure and ground state.", "We don't give the energy above the hull, which is in doubt."]}, "run_times": {"this_property": ["Our DFT code, r²SCAN single point with electric field gradients (36 atoms, 144 k-points): 64 s on 16 vCPUs (Intel Xeon).", "Our DFT code, r²SCAN single point with electric field gradients on a coarser k-mesh as a check (36 atoms, 64 k-points): 2.3 min on 4 vCPUs (Intel Xeon).", "Our DFT code, r²SCAN single point (36 atoms, 144 k-points): 88 s on 16 vCPUs (AMD EPYC).", "Together these used 50 vCPU-minutes."]}}